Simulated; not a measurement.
{"formula": "Sc2MnCuC", "space_group": "P4/mmm", "property": "optical response and colour of a metal", "method": {"name": "r²SCAN", "program": "dft", "known_error": "In our tests on 21 metals, its reflectance near 633 nm missed the measured one by 4 percentage points in the median, but by 19 to 28 in copper, TiN and AuAl₂, and in an earlier test by 38 in VN."}, "notes": ["The spectrum is that of independent particles, without local fields or spin–orbit coupling. The free electrons' damping isn't calculated, but taken as 0.1 eV. The transitions between bands are smeared by 0.1 eV, and their lifetimes, which would smooth peaks and dips, are left out.", "A reflectance is a flat surface's at normal incidence, and the colour is that of its mirror reflection in daylight. They and ε are means over polarisations. The film is free-standing and has that mean ε, and the sunlight is AM1.5G. The sphere is far smaller than the wavelength, and a value for a range is a mean over photon energy.", "r²SCAN puts the filled d bands of Cu too high, so any transitions from them begin too low, in a true metal by some tenths of an eV. These are the figures of the magnetic order that is given, and can change much with that order. The plasma energy and colour can be far off if the moments are false.", "The lowest plasmon is taken as the first energy at which ε₁ rises through zero with an ε₂ under 2, or under 5 if that zero is sharp. The strongest peak of energy loss can lie far higher. Over 8 eV ε₁ often grazes zero, so the plasmon can be many eV wide, and another zero could have counted. Its energy hasn't been tested against measurement.", "The remaining notes are on the crystal's structure and ground state.", "r²SCAN can give a metal moments that are too large, or that the real one lacks, and can choose the wrong order."], "values": {"unscreened_plasma_energy_of_free_electrons_eV": 2.83, "polarisation_of_plasmon_and_onset": "none, as they are those of the mean ε", "lowest_plasmon_eV": 14.26, "interband_onset_eV": null, "reflectance_percent": {"450 nm": 41, "550 nm": 41, "633 nm": 40, "650 nm": 42}, "permittivity_at_633_nm": {"ε1": 2.8, "ε2": 11}, "interband_ε2": {"0.5 eV": 51, "0.75 eV": 29, "1 eV": 17, "1.25 eV": 16, "1.5 eV": 19, "2 eV": 11, "3 eV": 12, "5 eV": 6.5}, "colour_CIELAB": {"L*": 70, "a*": 0, "b*": -1, "C*": 1}, "sunlight_absorbed_by_an_opaque_piece_percent": 51, "daylight_through_a_10_nm_film_percent": 36, "width_of_hyperbolic_range_eV": 0.0, "absorption_of_a_small_sphere_in_water_um2_per_um3": {"400 to 700 nm": 18, "700 to 1350 nm": 7.6}, "mean_interband_ε2_from_800_to_2500_nm": 24}, "structure": {"cell": {"a": 4.495, "c": 3.843}, "sites": [["Sc", "2e", 0, 0.5, 0.5], ["Mn", "1a", 0, 0, 0], ["Cu", "1c", 0.5, 0.5, 0], ["C", "1b", 0, 0, 0.5]], "relaxed_in": "r²SCAN", "starting_structure": "a calculated one from the Alexandria database"}, "ground_state": {"method": "r²SCAN", "program": "dft", "energy_above_hull_meV_per_atom": 36, "magnetic_order": "antiferromagnetic"}, "notes_on_the_results": {"notes": ["The mean ε₁ first rises through zero at 1.11 eV, but with an ε₂ of 16 that is too damped to count as a plasmon. The lowest zero that is sharp, or has little loss, is the plasmon at 14.26 eV.", "The mean ε₂ of the transitions between bands is already over 1 at 0.3 eV, the lowest energy that is looked at, so no onset is given. A clear window, in which it stays under 1 just above the plasmon, is looked for only where the plasmon lies under 5 eV.", "At 633 nm, depending on the polarisation, it reflects 40% across c and 42% along c, a contrast of 2 points.", "The absorption of a small sphere of it in water has no strong, clear peak between 0.5 and 5 eV, but rises to 65 μm² per μm³ by 5 eV. The sphere's plasmon needs ε₁ near −3.5 and a small ε₂.", "From 3.58 eV to 4.31 eV, ε₁ is negative for one polarisation and positive for another, and that is the widest of several such stretches. But to count as hyperbolic it has to be larger in size than ε₂ in both, and no such range is 0.05 eV wide. Within that stretch it comes nearest at 3.88 eV, where ε is 1.5 + 8.7i across c and −3.4 + 9.6i along c."]}, "run_times": {"this_property": ["r²SCAN single point with independent-particle optics (10 atoms, 576 k-points, 139 bands, k·p interpolation between the k-points, spin-polarised): 3.3 min on 4 vCPUs (AMD EPYC)."]}}